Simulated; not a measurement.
{"formula": "Na3In(PO4)2", "space_group": "C2/m", "property": "elastic stiffness", "method": {"name": "r²SCAN, from the stresses under strains of about 1% with the atoms relaxed, at 0 K", "program": "dft", "known_error": "In our tests of r²SCAN on semiconductors and insulators without moments, the bulk modulus was typically 6% from the measured one (167 crystals), and the shear modulus 4%, mostly too high (57)."}, "notes": ["The constants are the independent ones, in Voigt's notation, with x along a and y in the plane of a and b.", "The first three moduli are a polycrystal's, as Hill's means of Reuss's and Voigt's bounds, and they give the sound speeds and the Debye temperature. The hydrostatic bulk modulus is a single crystal's, in the limit of zero pressure. The minimum conductivity is Cahill's estimate of what vibrations alone would carry in the same solid fully disordered, at high temperature, and isn't the crystal's.", "An elastically stable crystal can still have unstable vibrations.", "The remaining notes are on the crystal's structure and ground state.", "The gap in r²SCAN is typically 20 to 30% too narrow, by our tests."], "values": {"bulk_modulus_GPa": 81.2, "shear_modulus_GPa": 44.8, "young_modulus_GPa": 113, "poisson_ratio": 0.27, "elastically_stable": true, "elastic_constants_GPa": {"C11": 163, "C12": 37.0, "C13": 46.6, "C22": 180, "C23": 45.9, "C33": 136, "C44": 32.1, "C55": 48.5, "C66": 38.7, "C15": 5.4, "C25": 9.8, "C35": 6.2, "C46": 9.7}, "density_g_per_cm3": 3.74, "hydrostatic_bulk_modulus_GPa": 80.4, "bulk_modulus_bounds_GPa": [80.4, 82.0], "shear_modulus_bounds_GPa": [42.4, 47.2], "universal_anisotropy_index": 0.59, "bulk_over_shear_modulus": 1.81, "young_moduli_along_x_y_z_GPa": [145, 160, 115], "linear_compressibilities_along_x_y_z_per_TPa": [3.98, 3.6, 4.87], "longitudinal_sound_speed_km_per_s": 6.13, "transverse_sound_speed_km_per_s": 3.46, "mean_sound_speed_km_per_s": 3.85, "debye_temperature_K": 502, "minimum_lattice_thermal_conductivity_W_per_m_K": 1.4}, "structure": {"cell": {"a": 8.636, "b": 5.465, "c": 7.023, "beta": 90.14}, "sites": [["Na", "2a", 0, 0, 0], ["Na", "4i", 0.3104, 0, 0.7852], ["In", "2c", 0, 0, 0.5], ["P", "4i", 0.3469, 0, 0.2774], ["O", "4i", 0.2454, 0, 0.4571], ["O", "4i", 0.2494, 0, 0.0989], ["O", "8j", 0.0452, 0.2701, 0.7214]], "relaxed_in": "r²SCAN", "starting_structure": "a measured one from the Crystallography Open Database"}, "ground_state": {"method": "r²SCAN", "program": "dft", "energy_above_hull_meV_per_atom": 0, "magnetic_order": "none"}, "notes_on_the_results": {"notes": ["The remaining notes are on the crystal's structure and ground state.", "The crystal's relaxation began in space group P2_1/m with 28 atoms in the primitive cell, and ended within 0.03 Å of the higher symmetry of space group C2/m."]}, "run_times": {"this_property": ["r²SCAN relaxation in a fixed cell for the elastic constants, 9 runs (14 atoms, 120 k-points): from 8 s to 27 s (both of those: 5 steps) on 16 vCPUs, summing to 2.2 min."]}}